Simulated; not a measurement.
{"step": "CH3CHCH2* → CH3CHCH* + H*", "face": "CoSi₂(110)", "about": "Part of a network of reactions for the thermal atomic layer deposition of CoSi2 on itself. The slab was cut from the crystal at rev-vdW-DF2's lattice (a = 5.349 Å), and is 7.6 Å thick, with its lowest 60% of atoms held and Co and Si outermost. In rev-vdW-DF2 its surface energy is 16% above that of the lowest face that was tried, (111), at chemical potentials midway between those of the film's equilibria with its two neighbouring solids. In rev-vdW-DF2's tests of this slab with Cl, CO and an adatom, a finer k-mesh than the energies' moved an energy of adsorption by up to 0.03 eV (1.8%), a wider cell (where the site was the same) by 0.02 eV (1.3%), and more held layers by 0.03 eV (1.8%), where the percentages are of those energies' mean size.", "method": "Plane-wave PAW DFT in our DFT code. rev-vdW-DF2 made the structures and vibrations, from starts that learned potentials proposed, and r²SCAN+rVV10, optB88-vdW and RPBE are single points on those structures. optB88-vdW is close kin to rev-vdW-DF2, so their agreement shows little, and RPBE has no dispersion, so it binds large fragments too weakly. A star marks what is adsorbed. Each fragment is alone in its cell on a clean face, where a film that grows is crowded and rough. Energies are electronic, with no zero-point energy unless they say so. The slab is Co30Si60, with its lowest 54 atoms held, in a cell of 1.21 nm² by 25 Å, with a dipole correction. Its k-mesh is 2×2 shifted for structures and 3×3 shifted for energies, which are extrapolated from a Gaussian smearing of 0.2 eV. Each energy had a search for lower electronic states. rev-vdW-DF2's also tested for a magnet, and the other methods have spin only where it found one. Wavenumbers are with the slab held still, so by the reduced mass the stretch of a bond to one of its atoms is too low, by up to about half where that atom is much the lighter. Reactants and products are each at their lowest found, and apart, from runs that aren't among those timed here. Free molecules and solids were relaxed in rev-vdW-DF2 too, in cells and meshes of their own, and each method has one cutoff for them and the slab. Atoms count as bonded within 1.22 times the sum of their covalent radii plus 0.1 Å, and hollows of different stacking aren't told apart.", "search": "The learned potential PET-MAD began 18 scans and 40 guesses with the bonds half made, and refined the lowest, which it also tried at 24 other places. Another learned potential climbed from 32 copies of the lowest tops. DFT tried 4 of the lowest paths, and a lower one may exist. Moves between sites and conformers are taken to be faster than the step. One calculator jumped between all these structures, which is the likely cause of any warning on its trajectory's energy.", "known_errors": ["Against 15 barriers of small molecules on Ru, Rh, Ir and NiAl, derived from measurements (three are those of functionals that match molecular beams, one of them RPBE), the mean absolute error was 0.41 eV (46% of the mean size) in rev-vdW-DF2, 0.50 (55%) in r²SCAN+rVV10, 0.35 (39%) in optB88-vdW and 0.16 (18%) in RPBE. On average rev-vdW-DF2 put the 7 from the gas 0.56 eV (77%) too low, the 5 splittings on the surface 0.29 eV (31%) too low and the 3 recombinations 0.28 eV (22%) too high. In rev-vdW-DF2, 29 differences between them of over 0.2 eV (0.87 on average) were 58% off, and 86% had the right sign. So rev-vdW-DF2 missed our pass mark (0.2 eV and 25%, with differences under 50% off and 85% right in sign). RPBE met it. Trends between faces are barely tested. No measured case had a halogen, a precursor or a large ligand, or was on Mo or a silicide.", "A random 162 steps were searched again on PET-MAD alone, about three times as hard and from another seed. In rev-vdW-DF2 its top was over 0.1 eV lower (about 14% of a typical barrier) in 24, and that much higher in 11. Only 10 of the lower ones were converged saddles that lead to the products, and those were at most 0.5 eV lower.", "As a test of the program alone, VASP made r²SCAN+rVV10 single points on the same structures for 1099 steps of smaller fragments without spin. Its barriers differed from our DFT code's by a mean 0.004 eV (0.6% of their mean size), and by at most 0.03."], "outcome": "The top is a saddle that was converged on DFT's forces, with a negative curvature along its mode. DFT relaxations from its two sides gave the structures before and after it. Those could stop at 0.05 eV/Å, so either may be a shelf and no true minimum.", "top_above_the_reactants_eV": {"rev-vdW-DF2": 1.0, "r²SCAN+rVV10": 1.02, "optB88-vdW": 1.06, "RPBE": 1.07, "range": "0.07 eV, 7% of their mean size (0.06 eV without RPBE)"}, "top_above_the_free_molecule_eV": {"rev-vdW-DF2": -0.36, "r²SCAN+rVV10": -0.51, "optB88-vdW": -0.39, "RPBE": 0.46, "range": "0.97 eV, 226% of their mean size (0.15 eV without RPBE)", "signs": "differ, but only by RPBE's"}, "reaction_energy_eV": {"rev-vdW-DF2": 0.18, "r²SCAN+rVV10": 0.05, "optB88-vdW": 0.31, "RPBE": 0.28, "range": "0.26 eV, 127% of their mean size (0.26 eV without RPBE)", "signs": "agree"}, "rates": {"about": "By transition-state theory, at kT/h over the highest in free energy of the top and the two sides, with no tunnelling, diffusion or count of equivalent paths. Where two fragments meet, a constant is per site, and is to be multiplied by both coverages. The adsorbate's atoms vibrate harmonically on a rigid slab, with imaginary modes and those under 50 cm⁻¹ raised to that, which understates the entropy of what is loosely bound.", "°C": [200, 300, 400], "forward": {"rev-vdW-DF2_zero_point_change_to_the_top_eV": -0.16, "rev-vdW-DF2_prefactor_over_the_top_at_300_°C_per_s": "3.6e+12", "log10_rate_constant_per_s": {"rev-vdW-DF2": [3.5, 5.2, 6.3], "r²SCAN+rVV10": [3.3, 4.9, 6.1], "optB88-vdW": [2.9, 4.6, 5.9], "RPBE": [2.8, 4.5, 5.8], "range": [0.7, 0.7, 0.5], "range_without_RPBE": [0.6, 0.6, 0.4]}}, "backward": {"rev-vdW-DF2_zero_point_change_to_the_top_eV": -0.05, "rev-vdW-DF2_prefactor_over_the_top_at_300_°C_per_s": "3.2e+12", "log10_rate_constant_per_s": {"rev-vdW-DF2": [4.2, 5.7, 6.7], "r²SCAN+rVV10": [2.6, 4.3, 5.6], "optB88-vdW": [4.9, 6.3, 7.2], "RPBE": [4.6, 6.0, 7.0], "range": [2.3, 2.0, 1.6], "range_without_RPBE": [2.3, 2.0, 1.6]}}, "from_the_gas": {"about": "Of an ideal gas that is trapped at every collision, and then either leaves or takes this step, on 15 sites a nm².", "collisions_per_site_and_s_at_10_Pa": [12000.0, 11000.0, 10000.0], "log10_chance_per_collision": {"rev-vdW-DF2": [-0.6, -1.3, -1.8], "r²SCAN+rVV10": [0.0, -0.3, -0.8], "optB88-vdW": [-0.5, -1.1, -1.6], "RPBE": [-9.3, -8.5, -7.9], "range": [9.3, 8.2, 7.1], "range_without_RPBE": [0.6, 1.0, 1.0]}}}, "in_rev-vdW-DF2": {"apart": {"CH3CHCH2*": "C to 1 Si (×2)", "CH3CHCH*": "C to 1 Co and 1 Si; C to 1 Co", "H*": "H to 1 Co and 1 Si"}, "along_the_path": {"before": {"eV_against_the_top_on_the_structures_mesh": -1.01, "parting_C1–H3_Å": 1.1, "bonded": "C to 1 Si (×2)"}, "top": {"eV_against_the_top_on_the_structures_mesh": 0.0, "parting_C1–H3_Å": 1.92, "bonded": "C to 1 Co and 1 Si; H to 1 Co and 1 Si; C to 1 Si"}, "after": {"eV_against_the_top_on_the_structures_mesh": 0.0, "parting_C1–H3_Å": 2.06, "bonded": "C to 1 Co and 1 Si; H to 1 Co and 1 Si; C to 1 Si"}}, "at_the_top": {"bonds_to_the_slab_Å": {"C1–Si(s)": [1.82], "C1–Co(s)": [2.24], "H3–Co(s)": [1.58], "H3–Si(s)": [1.77], "C4–Si(s)": [1.98]}, "own_bonds_Å": {"C1–H2": 1.1, "C1–C4": 1.52, "C4–H5": 1.11, "C4–C6": 1.54, "C6–H7": 1.1, "C6–H8": 1.1, "C6–H9": 1.1}, "bader_charge_e": -1.64, "bader_charges_e": {"C1": -0.87, "H2": 0.04, "H3": -0.3, "C4": -0.54, "H5": 0.01, "C6": 0.02, "H7": 0.0, "H8": 0.0, "H9": 0.0}, "work_function_eV": {"clean": 5.09, "with_it": 4.76}, "d_band_centre_of_the_bonded_atoms_when_clean_eV": -1.17, "largest_move_of_a_slab_atom_Å": 0.4, "wavenumbers_cm-1": "112i 94 173 233 251 354 471 502 621 669 814 890 932 986 1054 1078 1159 1231 1353 1430 1439 1573 2872 2922 2984 2985 2995", "structure_Å": "C1 0.00 0.00 1.42; H2 -0.62 -0.08 2.33; H3 0.34 -1.86 1.08; C4 1.44 0.44 1.69; H5 2.11 -0.40 1.96; C6 1.45 1.47 2.83; H7 2.47 1.82 3.04; H8 1.05 1.02 3.76; H9 0.83 2.34 2.59; Co(s) -0.88 -1.59 0.12; Si(s) -0.70 0.81 -0.05; Si(s) 0.88 -3.18 0.03; Si(s) 2.19 1.25 0.05"}}, "notes": ["No barrier was sought between the gas and its adsorbed state."], "run_times": ["a search for a fragment's poses with the learned potential PET-MAD (99 atoms): 543 s on 16 vCPUs (AMD EPYC).", "a search for a step's saddles with the learned potential PET-MAD (99 atoms): 478 s on 16 vCPUs (AMD EPYC).", "rev-vdW-DF2 search for a saddle and its ends in our DFT code, with the learned potential PET-MAD choosing the steps, 2 runs (99 atoms): 563 to 1,994 s each on 16 vCPUs (Intel Xeon).", "rev-vdW-DF2 relaxation of a slab in our DFT code (90 atoms): 25 s on 16 vCPUs (AMD EPYC).", "rev-vdW-DF2 single point on a slab in our DFT code, with a search for lower electronic states, 3 runs (90 to 99 atoms): 59 to 470 s each on 16 vCPUs (AMD EPYC, Intel Xeon).", "r²SCAN+rVV10 single point on a slab in our DFT code, with a search for lower electronic states, 2 runs (90 to 99 atoms): 132 to 394 s each on 16 vCPUs (AMD EPYC, Intel Xeon).", "optB88-vdW single point on a slab in our DFT code, with a search for lower electronic states, 2 runs (90 to 99 atoms): 154 to 184 s each on 16 vCPUs (Intel Xeon).", "RPBE single point on a slab in our DFT code, with a search for lower electronic states, 2 runs (90 to 99 atoms): 38 to 216 s each on 16 vCPUs (AMD EPYC, Intel Xeon).", "searches for saddles and their ends with a learned potential, and not DFT (99 atoms): 19 s on one shared H100.", "rev-vdW-DF2 force constants of an adsorbate by finite differences in our DFT code, 2 runs (99 atoms): 499 to 691 s each on 16 vCPUs (AMD EPYC, Intel Xeon)."]}